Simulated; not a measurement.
{"step": "Al(CH3)* → Al* + CH3*", "covered_by": "Al*, 16 in the cell, or 13.8 a nm²", "face": "Al₃Sc(111)", "about": "Part of a network of reactions for the thermal atomic layer deposition of Al3Sc on itself. The slab was cut from the crystal at rev-vdW-DF2's lattice (a = 4.094 Å), and is 7.3 Å thick, with its lowest 50% of atoms held and Al and Sc outermost. In rev-vdW-DF2 it had the lowest surface energy of 9 endings of 5 low-index faces that aren't polar, each in its smallest cell, at chemical potentials midway between those of the film's equilibria with its two neighbouring solids. In rev-vdW-DF2's tests of this slab with Cl, CO and an adatom, a finer k-mesh than the energies' moved an energy of adsorption by up to 0.03 eV (2.3%), a wider cell (where the site was the same) by 0.04 eV (2.8%), and more held layers by 0.11 eV (7.6%), where the percentages are of those energies' mean size.", "method": "Plane-wave PAW DFT in our DFT code. rev-vdW-DF2 made the structures and vibrations, from starts that learned potentials proposed, and r²SCAN+rVV10, optB88-vdW and RPBE are single points on those structures. optB88-vdW is close kin to rev-vdW-DF2, so their agreement shows little. RPBE has no dispersion, so it binds large fragments too weakly, to the slab and to each other. A star marks what is adsorbed. Energies are electronic, with no zero-point energy unless they say so. PET-MAD ran with D3 dispersion. The slab is Al48Sc16, with its lowest 32 atoms held, in a cell of 1.16 nm² by 27.5 Å, with a dipole correction. Its k-mesh is 2×2 shifted for structures and 3×3 shifted for energies, which are extrapolated from a Gaussian smearing of 0.2 eV. Each energy had a search for lower electronic states. rev-vdW-DF2's also tested for a magnet, and the other methods have spin only where it found one. In a bond or a structure the slab's atoms are marked (s) and the layer's (l), and z is from the slab's highest atom under the layer alone. Atoms count as bonded within 1.22 times the sum of their covalent radii plus 0.1 Å, and hollows of different stacking aren't told apart. Wavenumbers are with the slab held still, so by the reduced mass the stretch of a bond to one of its atoms is too low, by up to about half where that atom is much the lighter. The layer is held still too, so the stretch of a heavy atom's bond to one of its light atoms can be several times too low. The layer serves as the surface. Its atoms stay near their places in the lowest arrangement found in which all touch the slab, and none of the slab's moves by over about 1.8 Å. Each energy is taken against that layer alone. Whatever the equation names is added to the whole layer. Whether such a layer would form, or last at a process's temperature, isn't tested here. Each reactant and product is at its lowest found, in a cell of its own with the whole layer.", "the_layer_alone_in_rev-vdW-DF2": {"copies_by_their_bonds": {"Al to 2 Al and 1 Sc": 12, "Al to 3 Al": 4}, "contacts_of_bonding_length_between_copies": {"Al–Al": 48}}, "search": "The learned potential PET-MAD began 18 scans and 40 guesses with the bonds half made, and refined the lowest. DFT tried 3 of its lowest paths, and a lower one may exist. Moves between sites are taken to be faster than the step.", "known_errors": ["Against 15 barriers of small molecules on Ru, Rh, Ir and NiAl, derived from measurements (three are those of functionals that match molecular beams, one of them RPBE), the mean absolute error was 0.41 eV (46% of the mean size) in rev-vdW-DF2, 0.50 (55%) in r²SCAN+rVV10, 0.35 (39%) in optB88-vdW and 0.16 (18%) in RPBE. On average rev-vdW-DF2 put the 7 from the gas 0.56 eV (77%) too low, the 5 splittings on the surface 0.29 eV (31%) too low and the 3 recombinations 0.28 eV (22%) too high. In rev-vdW-DF2, 29 differences between them of over 0.2 eV (0.87 on average) were 58% off, and 86% had the right sign. So rev-vdW-DF2 missed our pass mark (0.2 eV and 25%, with differences under 50% off and 85% right in sign). RPBE met it. Trends between faces are barely tested. No measured case had a halogen, a precursor or a large ligand, or was on Mo or a silicide.", "In all 26 whole reactions that were checked against tabulated enthalpies (of metal halides, carbonyls and RuO₄), all four methods put the way from the gaseous precursor to the film too far uphill, by a mean 1.6 to 1.9 eV a molecule (47% to 57% of the mean size). Their spread doesn't show this error, and how it's shared among the steps is unknown.", "That check is of clean faces. Among spectators only two values were checked, water's binding among O on Ru and CO's barrier to burning among O on Rh (with 0.44 of a layer, against the measured 0.5), and the mean absolute error was 0.18 eV (20% of the mean size) in rev-vdW-DF2, 0.33 (37%) in r²SCAN+rVV10, 0.18 (21%) in optB88-vdW and 0.27 (30%) in RPBE. These are too few for a pass.", "A lower arrangement may exist. A fragment that is no step's reactant has seldom had such a start.", "Of 161 random states and tops on covered faces, a search twice as long from another seed found one lower by over 0.1 eV for 29 (18%), by 1.12 eV at most, and only a higher one for 25. It found one for 1 of the 2 that had none.", "In 14 random cases with no spin in the narrower cells, VASP's r²SCAN+rVV10 gave the saddles' heights over their two ends within 0.008 eV of this program's on average (1.0% of their mean size), and 0.04 eV at worst."], "outcome": "The top is a saddle that was converged on DFT's forces, with a negative curvature along its mode. DFT relaxations from its two sides gave the structures before and after it. Those could stop at 0.05 eV/Å, so either may be a shelf and no true minimum.", "top_above_the_reactants_eV": {"covered": {"rev-vdW-DF2": 0.87, "r²SCAN+rVV10": 0.98, "optB88-vdW": 0.87, "RPBE": 1.09, "range": "0.22 eV, 23% of their mean size (0.11 eV without RPBE)"}, "clean": {"rev-vdW-DF2": 1.21, "r²SCAN+rVV10": 1.36, "optB88-vdW": 1.19, "RPBE": 1.39}}, "top_above_the_products_eV": {"covered": {"rev-vdW-DF2": 0.47, "r²SCAN+rVV10": 0.54, "optB88-vdW": 0.48, "RPBE": 0.5, "range": "0.07 eV, 14% of their mean size (0.07 eV without RPBE)"}, "clean": {"rev-vdW-DF2": 0.94, "r²SCAN+rVV10": 1.08, "optB88-vdW": 0.91, "RPBE": 0.86}}, "reaction_energy_eV": {"covered": {"rev-vdW-DF2": 0.39, "r²SCAN+rVV10": 0.44, "optB88-vdW": 0.39, "RPBE": 0.6, "range": "0.21 eV, 46% of their mean size (0.05 eV without RPBE)", "signs": "agree"}, "clean": {"rev-vdW-DF2": 0.27, "r²SCAN+rVV10": 0.29, "optB88-vdW": 0.29, "RPBE": 0.53}}, "rise_of_the_top_from_the_clean_face_eV": {"rev-vdW-DF2": -0.09, "r²SCAN+rVV10": 0.0, "optB88-vdW": -0.1, "RPBE": 0.0, "range": "0.10 eV, of values near zero (0.10 eV without RPBE)", "signs": "too near zero to tell"}, "rates": {"about": "By transition-state theory, at kT/h over the highest in free energy of the top and the two sides, with no tunnelling, diffusion or count of equivalent paths. Where two fragments meet, a constant is per site, and is to be multiplied by both coverages. The adsorbate's atoms vibrate harmonically on a rigid slab, with imaginary modes and those under 50 cm⁻¹ raised to that, which understates the entropy of what is loosely bound. They leave out the layer's own vibrations and the entropy of its arrangements.", "°C": [200, 300, 400], "forward": {"rev-vdW-DF2_zero_point_change_to_the_top_eV": -0.03, "rev-vdW-DF2_prefactor_over_the_top_at_300_°C_per_s": "7.9e+11", "log10_rate_constant_per_s": {"rev-vdW-DF2": [2.9, 4.5, 5.6], "r²SCAN+rVV10": [1.7, 3.5, 4.8], "optB88-vdW": [2.9, 4.5, 5.6], "RPBE": [0.5, 2.5, 3.9], "range": [2.4, 2.0, 1.7], "range_without_RPBE": [1.2, 1.0, 0.8]}}, "backward": {"rev-vdW-DF2_zero_point_change_to_the_top_eV": -0.02, "rev-vdW-DF2_prefactor_over_the_top_at_300_°C_per_s": "1.9e+12", "log10_rate_constant_per_s": {"rev-vdW-DF2": [7.4, 8.3, 8.9], "r²SCAN+rVV10": [6.7, 7.7, 8.4], "optB88-vdW": [7.3, 8.2, 8.8], "RPBE": [7.1, 8.0, 8.7], "range": [0.7, 0.6, 0.5], "range_without_RPBE": [0.7, 0.6, 0.5]}}}, "in_rev-vdW-DF2": {"apart": {"Al(CH3)*": "Al to 3 Al", "Al*": "Al to 3 Al", "CH3*": "C to 1 Al"}, "along_the_path": {"before": {"eV_against_the_top_on_the_structures_mesh": -0.77, "parting_Al1–C2_Å": 1.98, "bonded": "Al to 3 Al"}, "top": {"eV_against_the_top_on_the_structures_mesh": 0.0, "parting_Al1–C2_Å": 2.7, "bonded": "Al to 4 Al; C to 1 Al"}, "after": {"eV_against_the_top_on_the_structures_mesh": -0.01, "parting_Al1–C2_Å": 3.03, "bonded": "Al to 3 Al; C to 1 Al"}}, "at_the_top": {"bonds_to_the_slab_Å": {"Al1–Al(l)": [2.57, 2.57, 2.98, 3.0], "C2–Al(l)": [2.07]}, "own_bonds_Å": {"C2–H3": 1.1, "C2–H4": 1.11, "C2–H5": 1.1}, "bader_charge_e": -0.49, "bader_charges_e": {"Al1": 0.26, "C2": -0.74, "H3": -0.01, "H4": 0.01, "H5": -0.01}, "work_function_eV": {"the_layer_alone": 4.29, "with_it": 4.16}, "wavenumbers_cm-1": "84i 108 130 142 203 222 398 533 639 1149 1379 1382 2887 2956 2998", "structure_Å": "Al1 0.00 0.00 4.18; C2 0.01 -2.64 4.73; H3 -0.89 -2.31 5.27; H4 0.03 -3.74 4.82; H5 0.91 -2.28 5.25; Al(l) -1.84 -0.07 2.38; Al(l) -0.03 -2.56 2.66; Al(l) 0.07 2.41 2.39; Al(l) 1.83 -0.04 2.37"}}, "notes": ["The equation's Al* is a further atom on the whole layer, which is often bound more weakly than the layer's own, and its coverage isn't the layer's."], "doubts": ["Some of these results are doubtful; see the notes after them."], "notes_on_the_results": {"doubts": ["The clean face's top has a second imaginary mode, of 85i cm⁻¹, so a lower structure may lie near."]}, "run_times": ["a search for a fragment's layers with the learned potential PET-MAD (84 atoms): 1,716 s on 16 vCPUs (AMD EPYC).", "anneals by molecular dynamics, and relaxations with a learned potential, and not DFT (80 atoms): 52 s on one shared H100.", "relaxations with a learned potential, and not DFT (80 atoms): 1 s on one shared H100.", "rev-vdW-DF2 relaxation of a slab in our DFT code, 4 runs (80 atoms): 39 to 90 s each on 16 vCPUs (AMD EPYC, Intel Xeon).", "rev-vdW-DF2 single point on a slab in our DFT code, with a search for lower electronic states, 4 runs (80 to 85 atoms): 17 to 259 s each on 16 vCPUs (AMD EPYC).", "a search for a fragment's poses with the learned potential PET-MAD (85 atoms): 210 s on 16 vCPUs (AMD EPYC).", "a search for a step's saddles with the learned potential PET-MAD (85 atoms): 521 s on 16 vCPUs (AMD EPYC).", "rev-vdW-DF2 search for a saddle and its ends in our DFT code, with the learned potential PET-MAD choosing the steps (85 atoms): 572 s on 16 vCPUs (AMD EPYC).", "r²SCAN+rVV10 single point on a slab in our DFT code, with a search for lower electronic states, 2 runs (80 to 85 atoms): 192 to 285 s each on 16 vCPUs (Intel Xeon).", "optB88-vdW single point on a slab in our DFT code, with a search for lower electronic states, 2 runs (80 to 85 atoms): 52 to 59 s each on 16 vCPUs (AMD EPYC, Intel Xeon).", "RPBE single point on a slab in our DFT code, with a search for lower electronic states, 2 runs (80 to 85 atoms): 34 to 38 s each on 16 vCPUs (Intel Xeon).", "rev-vdW-DF2 force constants of an adsorbate by finite differences in our DFT code (85 atoms): 825 s on 16 vCPUs (Intel Xeon)."]}